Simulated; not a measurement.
{"formula": "LaCuO2", "space_group": "R-3m", "property": "the optical frequencies, with the atoms that move in each", "method": {"name": "lattice dynamics at Γ, starting from the crystal as relaxed in rVV10", "program": "VASP 6.6.1", "run_in": "rVV10", "as_run": ["VASP calculated the vibrations at Γ from displacements in rVV10, for the relaxed crystal."], "in_general": "The harmonic frequencies at the zone centre of the primitive cell are calculated in the ground state's own method and magnetic order, for a metal or an insulator. They leave out the longitudinal shift, anharmonicity and the rest of the zone, so they can't show that a crystal is stable. Against 15 or more crystals' measurements, r²SCAN's and HSE06's highest frequency was typically 2 or 3% off, more if soft. Our DFT code gives the force constants, or VASP the forces on displaced atoms, from which our own scripts take them. The scripts impose the crystal's symmetry and the acoustic sum rule, and find the modes."}, "notes": ["VASP calculated the vibrations at Γ from displacements in rVV10, for the relaxed crystal."], "structure": {"cell": {"a": 3.876, "c": 17.123}, "sites": [["La", "3a", 0, 0, 0], ["Cu", "3b", 0, 0, 0.5], ["O", "6c", 0, 0, 0.3935]], "relaxed_in": "rVV10", "starting_structure": "a measured one from the Crystallography Open Database"}, "values": {"lowest_optical_vibration_at_Γ_in_cm⁻¹": 111, "highest_vibration_at_Γ_without_the_longitudinal_shift_in_cm⁻¹": 624}, "notes_on_the_results": {"notes": ["Optical vibrations at Γ in cm⁻¹, each with the element that has the largest share of its kinetic energy: 111 (×2, 69% Cu), 191 (42% Cu), 277 (×2, 86% O), 296 (×2, 100% O), 589 (70% O), 624 (100% O). In a polar crystal these are the transverse frequencies.", "Each element's frequency in cm⁻¹, if one of its atoms moved in every primitive cell, all in step, with the other atoms held, as a root mean square over sites and directions: La 112, Cu 219 and O 397. That leaves out the forces between an atom and its own copies, the nearest 3.9 Å away, so an atom that moved alone could be far faster. The root mean square of all the frequencies at Γ, with the three acoustic ones as zero, is 306 cm⁻¹."]}, "run_times": {"this_calculation": ["VASP, rVV10 forces in one displaced cell for Γ phonons, 4 runs (4 atoms, 196 k-points): 54 to 87 s each on 16 vCPUs (AMD EPYC), summing to 4.6 min."]}}